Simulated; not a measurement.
{"material": "amorphous Sb₅₂Ge₁₄S₃₄", "family": "selector and phase-change alloys", "design": {"base": "Sb", "second": "S", "second_percent": 34, "third": "Ge", "third_percent": 14, "fourth": null, "fourth_percent": 0}, "nominal_atomic_percent": {"Ge": 14.0, "S": 34.0, "Sb": 52.0}, "method": "A learned potential (a NEP) cooled 6 melts of about 100 atoms (starting temperature 1200 K) at 0.7 K/ps, under 0.3 GPa, and another, PET-MAD, annealed them. r²SCAN+rVV10 then relaxed each glass's atoms and volume at 0 K. The melts were cooled under a load, which was chosen to bring six trial glasses near their measured densities. So fast a quench leaves more disorder than a real glass has, and the composition may really crystallise or unmix. The cells were relaxed in r²SCAN+rVV10 at one k-point, without spin, first by VASP and then more tightly by our DFT code, which moved a cell's atoms by up to 0.19 Å. The density, the neighbours, the spectrum and HSE06's levels are our DFT code's, of the cells as it left them. The moduli, the formation energy and any dielectric constant are VASP's, of the cells as VASP had left them. A cell counts as relaxed if no force is over 0.15 eV/Å. A learned potential proposes how the ions follow a strain or a field, and directions in which it slides are pinned. That can leave one cell's modulus a fifth too high. The moduli are Voigt's averages, an upper bound. Neighbours are counted within 0.4 Å of the sum of their covalent radii but not across four-membered rings, and their means are over the atoms. The mean bond length averages each kind of bond's median. The formation energy is from the elements' crystals and molecules, whose runs had their own cutoff and k-meshes, with no correction. The electrons' responses are plain r²SCAN's. The spectrum is our DFT code's, of independent electrons on a 2×2×2 mesh, with the empty bands raised by HSE06's shift. Tauc's line is fitted where α is 100,000 to 400,000 per cm. The index is at 1550 nm, from that spectrum alone. The index leaves out the defects' absorption, below the Tauc gap or under 0.25 eV in r²SCAN. A nearly gapless cell's index can be a fifth from the others'. In plain r²SCAN the mean gap of the cells is 0.47 eV at Γ, but 0.18 eV on the spectrum's mesh, so a gap at Γ can overstate a cell's band gap.", "check_against_measurements": {"summary": "Against measurements on chalcogenide films and glasses, this method's mean error, and its root-mean-square error in a change, were: density 3% low and 4% (32 cases, and 1 with no value); Young's modulus 14% low and 20% (32 cases); index 7% high and 11% (18 cases); dielectric constant κ 4% high and 24% (8 cases, and 2 with no value); Tauc gap 22% low and 29% (27 cases). Over amorphous materials of all sorts, they were 1% high and 2% for 50 bond lengths, and 1% high and 13% for 53 coordination numbers. Between like materials the Tauc gap did no better than predicting no change. There were too few cases to judge dielectric constant κ. No formation energy or thermal conductivity was compared. The check didn't have our DFT code's relaxation, spectra and levels, so the errors with those are untested.", "properties": {"density": {"bar": "met", "least_change_taken_as_resolved": "10%"}, "Young's modulus": {"bar": "missed, with an error in a change of 20%, against a bar of 13% and 44% for predicting no change", "least_change_taken_as_resolved": "22%"}, "refractive index": {"bar": "missed, with an error in a change of 11%, against a bar of 3.5% and 22% for predicting no change", "least_change_taken_as_resolved": "13%"}, "mean bond length": {"bar": "missed, with an error in a change of 2.7% among films, against a bar of 2% and 22% for predicting no change", "least_change_taken_as_resolved": "4%"}, "mean coordination number": {"bar": "missed, with an error in a change of 13% (15% among films), against a bar of 10% and 69% for predicting no change", "least_change_taken_as_resolved": "17%"}}, "failed": {"Tauc gap, between like materials": "an error in a change of 29%, against a bar of 9% and 24% for predicting no change"}}, "density_g_per_cm3": {"mean": 4.848, "standard_error": 0.019, "cells": 6}, "youngs_modulus_gpa": null, "refractive_index": null, "tauc_gap_ev": null, "mean_coordination": {"mean": 2.88, "standard_error": 0.022, "cells": 6}, "mean_bond_length_angstrom": {"mean": 2.619, "standard_error": 0.006, "cells": 6}, "formation_energy_ev_per_atom": {"mean": -0.056, "standard_error": 0.003, "cells": 6}, "reuss_lower_bound_on_youngs_modulus_gpa": null, "neighbours": {"Ge": {"Ge": {"number": 0.143, "median_distance_angstrom": 2.487}, "S": {"number": 2.714, "median_distance_angstrom": 2.247}, "Sb": {"number": 1.024, "median_distance_angstrom": 2.694}}, "S": {"Ge": {"number": 1.118, "median_distance_angstrom": 2.247}, "Sb": {"number": 0.912, "median_distance_angstrom": 2.495}}, "Sb": {"Ge": {"number": 0.276, "median_distance_angstrom": 2.694}, "S": {"number": 0.596, "median_distance_angstrom": 2.495}, "Sb": {"number": 2.295, "median_distance_angstrom": 2.906}}}, "spectrum": {"note": "Near and below the gap it includes the defect states that so fast a quench leaves. There one cell's transition can dominate, and so coarse a mesh can exaggerate it. Points that those lowest transitions dominate are left out.", "photon_energy_ev": [0.9, 1.4, 1.9, 2.4, 2.9, 3.4], "epsilon_2": [8.887, 10.047, 12.808, 13.792, 14.521, 14.008]}, "each_cells_hse06_gap_between_levels_at_gamma_ev": [0.47, 0.649, 0.743, 0.512, 0.784, 0.76], "hse06_shift_of_the_spectrum_ev": 0.254, "each_cells_refractive_index": null, "notes_on_the_results": {"why_null": "Values of refractive_index, each_cells_refractive_index and tauc_gap_ev that aren't known to be sound are left out. Values of youngs_modulus_gpa and reuss_lower_bound_on_youngs_modulus_gpa that aren't known to be sound are left out.", "remarks": ["Cell 1 gave no response to a field. As VASP had left it, its gap in r²SCAN is under 0.25 eV, which is too narrow for a finite field.", "Cell 2 gave no response to a field. As VASP had left it, its ε∞ was very uneven or far too large, as a level in the gap can make it, and is left out.", "Cell 3 gave no response to a field. The electrons didn't reach self-consistency.", "Cell 4 gave no response to a field. The electrons didn't reach self-consistency.", "HSE06's highest filled and lowest empty levels at Γ may be a defect's.", "HSE06's shift is how much further apart it puts the six levels on each side of the gap, on average, than r²SCAN does.", "Tauc's line is fitted to the cells' mean r²SCAN spectrum of independent electrons, raised by HSE06's shift, where α is 100,000 to 400,000 cm⁻¹.", "The cells that have a spectrum have a mean density of 4.848 g/cm³."]}, "run_times": ["melt and quench on a learned NEP in LAMMPS, and an anneal on PET-MAD-S 1.6, 6 runs (100 atoms): 1,164 to 1,239 s each on 4 vCPUs (AMD EPYC).", "r²SCAN+rVV10 relaxation in our DFT code, 6 runs (100 atoms): 45 to 89 s each on 8 vCPUs (AMD EPYC).", "r²SCAN optical spectrum and HSE06 levels in our DFT code, 6 runs (100 atoms): 93 to 144 s each on 16 vCPUs (AMD EPYC, Intel Xeon)."]}